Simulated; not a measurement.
{"formula": "MoSe2", "space_group": "P6_3/mmc", "property": "point defect", "of": {"defect": "Se on Mo's site"}, "method": {"name": "HSE06 supercell at one k-point, with the atoms relaxed from where r²SCAN+rVV10 left them after a search in PBEsol, and corrected for its size, with r²SCAN+rVV10's changes of energy in a larger supercell of 114 atoms", "program": "VASP 6.6.1, with our DFT code for the band gap and the permittivities, and pydefect 0.10.1 for the correction", "known_error": "This sort of defect wasn't checked systematically, but donors' levels deeper than 0.1 eV were 0.3 eV from measured ones on average, and anion vacancies' 0.5 eV; those tests had no larger supercell and no relaxation in the hybrid."}, "notes": ["Charges from +2 to −2 were calculated, in a supercell of 54 atoms whose images lie 9.9 Å apart. There, at one mean-value k-point, away from Γ, VASP relaxed 20 defect structures with PBEsol, and then, with r²SCAN+rVV10, the best at each charge that the defect held. A relaxation stops, often at its first step in the second functional, once it is predicted to gain under 4 meV more in the first or 8 meV in the second, and that gain is counted. One that runs out of steps may have up to 50 meV left. The size correction (after Kumagai and Oba) uses a static permittivity of 6.8 to 16.4 by axis.", "Only the nearest neighbours are listed, so longer bonds may be left out."], "caution": "Some of these results are doubtful; see the notes after them.", "values": {"host_band_gap_eV": 1.41, "stable_charges": [0, -1], "further_charges_may_be_stable": true, "transition_levels": [{"charges": "0/-1", "above_valence_band_eV": 0.73, "below_conduction_band_eV": 0.68}], "capture_of_a_carrier": {"charge_before": -1, "captures": "hole", "zero_phonon_line_eV": 0.73, "relaxation_energy_eV": 0.04, "mean_phonon_energy_meV": null, "huang_rhys_factor": null, "classical_barrier_to_nonradiative_capture_eV": null, "emission_peak_if_radiative_eV": 0.69, "emission_width_at_300_K_eV": 0.11}}, "structure": {"cell": {"a": 3.305, "c": 13.092}, "sites": [["Mo", "2c", "1/3", "2/3", 0.25], ["Se", "4f", "1/3", "2/3", 0.6234]], "relaxed_in": "r²SCAN+rVV10", "starting_structure": "a calculated one from the Materials Project"}, "ground_state": {"method": "r²SCAN+rVV10", "program": "our DFT code", "energy_above_hull_meV_per_atom": 0, "magnetic_order": "none"}, "notes_on_the_results": {"notes": ["VASP then relaxed the perfect cell and five of the defect's structures in HSE06, on the same lattice but without dispersion forces. The perfect cell's atoms moved by up to 0.02 Å, which gained 0.18 eV, and the defect's structures were given the same moves beforehand. The valence-band top is the perfect cell's highest level, moved by r²SCAN's step from its k-point to the true top. The gap of 1.41 eV is HSE06's by our DFT code on r²SCAN's structure, plus the 0.02 eV by which relaxing widened it at the cell's k-point.", "A charge of +1 isn't counted, since its last carriers may belong to the host, and stay near the defect only in so small a cell. But it may be a real state of the defect.", "With r²SCAN+rVV10, VASP also relaxed the states that are stable or nearly so in a larger supercell, of 114 atoms whose images lie 14.4 Å apart, and corrected them likewise. That changed their energies by +0.07 eV at +1, −0.03 eV at 0, −0.03 eV at −1 and −0.02 eV at −2. HSE06 wasn't run in that cell, and its energies at those charges are given the same changes.", "As the Fermi level rises through the gap, the defect's charge seems to go from +1 to 0, then −1. (+1/0) isn't settled, and came out 0.00 eV above the valence-band top and 1.41 eV below the conduction-band bottom. (0/−1) lies 0.73 eV above the valence-band top and 0.68 eV below the conduction-band bottom.", "Counting from the valence-band top, the study from r²SCAN+rVV10's energies, in HSE06's gap of 1.39 eV on r²SCAN's structure, has (0/−1) at 0.75 eV; (−1/−2) at 1.34 eV.", "At a charge of +1, with one unpaired electron and 71% of the atoms' spin on two Se and two Mo, it has 4 Se at 2.50 Å and 2 Mo at 2.71 Å, where Mo had 6 Se at 2.51 Å, and lies 0.8 Å off the site. At a charge of 0, it has 4 Se at 2.50 Å and 2 Mo at 2.74 Å, where Mo had 6 Se at 2.51 Å, and lies 0.7 Å off the site. At a charge of −1, with one unpaired electron and 64% of the atoms' spin on two Mo, it has 4 Se at 2.50 Å and 2 Mo at 2.74 Å, where Mo had 6 Se at 2.51 Å, and lies 0.7 Å off the site.", "The defect's own relaxation in HSE06 gained 0.01 eV at +2, 0.04 eV at +1, 0.01 eV at 0, 0.01 eV at −1 and 0.01 eV at −2.", "At a charge of −1 the defect can capture a hole from the valence-band top, which frees 0.73 eV. The atoms then move, by 0.8 amu^½ Å in mass-weighted distance, and give 0.04 eV to phonons, so the emission peaks at 0.69 eV. They relax too little within the cell for the phonons' energy to be told from noise, but by a classical estimate the band is 0.11 eV wide at half its height at 300 K. As it came, that energy is 27 meV, for a Huang–Rhys factor of 1.5, which is only for information. The two states' parabolas cross 3.0 eV up, which is the classical barrier to capture without light. Any error in HSE06's gap passes into these energies. With so little relaxation the barrier can't be told from noise either. In our one test, HSE06 put the emission of C in GaN 0.6 eV too low.", "The remaining notes are on the crystal's structure and ground state.", "At its size, the gap in r²SCAN+rVV10 is typically 20 to 40% too narrow, by our tests, and can be under half the real one."]}, "run_times": {"this_property": ["Our DFT code, r²SCAN single point, 2 runs (6 atoms): 9 s (98 k-points) and 13 s (363 k-points) on 4 vCPUs (Intel Xeon).", "Our DFT code, r²SCAN single point with band energies, 3 runs (6 atoms): from 6 s (243 k-points, bands at 4 k-points) to 12 s (98 k-points, bands at 18 k-points) on 4 vCPUs, summing to 26 s.", "Our DFT code, HSE06 single point with band energies (6 atoms, 128 k-points, bands at 3 k-points): 28 s on 16 vCPUs (AMD EPYC).", "Our DFT code, r²SCAN DFPT Γ-point phonons, permittivity and Born charges with their ground state (6 atoms, 300 k-points, 300-point k-mesh for the density and further k-points of its own for the field's response): 25 s on 16 vCPUs (AMD EPYC).", "pydefect, finite-size charge corrections, 25 runs: 2 to 4 s each on 4 vCPUs, summing to 55 s.", "Its runs, timed or not, include those on the perfect crystal, and the semilocal search for the defect's structures."]}}